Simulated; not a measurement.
{"material": "amorphous Zn₅₇In₂₉Ga₁₄ oxide", "nominal_atomic_percent": {"Ga": 6.32, "In": 13.09, "O": 54.85, "Zn": 25.73}, "how_its_cells_were_made": "The learned potential PET-MAD-S 1.6 cooled 6 melts of about 101 atoms (starting temperature 2900 to 3300 K) at 63 to 72 K/ps, with its pressure corrected to DFT's, to 45% of their starting temperature, and then to 300 K in a few ps. VASP, in r²SCAN+rVV10 without spin, then relaxed each glass's atoms and volume at 0 K. Springs kept the hot anions from pairing. So fast a quench leaves more disorder than a real glass has, and the composition may really crystallise or unmix.", "cells": 6, "density": {"method": "The volume that VASP's r²SCAN+rVV10 gave after the learned potential's quench.", "known_error": "It was 4% from the measured density (root mean square) in 45 oxide glasses and dense films.", "g_per_cm3": 6.01}, "thermal_conductivity": {"method": "Calculated by the harmonic theory of Allen and Feldman, in r²SCAN+rVV10 without spin, by our plane-wave PAW DFT code. That relaxed each cell's atoms again at its volume, to 0.003 eV/Å, and found its force constants by perturbation theory, at 500 eV and Γ. They were interpolated to 4×4×4 wavevectors, with the long-ranged forces of the Born charges. A mode's diffusivity sums its couplings to the others by the heat flux, and we gave that sum's delta function a Gaussian's standard deviation of 0.9 to 0.99 meV, which is four spacings of the lower half of the modes. The modes have Bose–Einstein statistics, and the structure is frozen at every temperature. Anharmonicity, the long free paths of sound waves, any electrons' heat and a film's interfaces are left out.", "known_error": "It usually reads low, and it failed its check on films. For about 55 bulk oxide glasses at room temperature, it gave a median 0.8 of the measured value, and 0.65 to 1.1 for eight in ten. About a quarter of those were measured as diffusivities, which we multiplied by our own heat capacities. For 19 oxide and nitride films the median was 0.8 too, but that range was 0.5 to 1.6, and it predicted the changes between one laboratory's films no better than assuming none. In–Zn and In–Ga–Zn oxides read 0.45 to 0.75, and no oxide of Hf or Zr could be checked. Other temperatures are nearly unchecked, and the cold values can be much lower still, as Si₃N₄'s was at 100 K.", "numerical_tests": "In tests on three to fourteen oxide cells each, other k-points, a higher cutoff or HSE06 moved the value at 300 K by under 2%. Twice the atoms moved Al₂O₃'s by 2%, and SiO₂'s by −1 ± 8%. VASP's force constants, with our own sum, agreed within 3% in two cells.", "cautions": ["Some of these results are doubtful; see the notes after them."], "at_300_k_w_per_m_k": 0.779, "its_standard_error_over_the_cells": 0.02, "by_cell_at_300_k_w_per_m_k": {"1": 0.746, "2": 0.755, "3": 0.748, "4": 0.832, "5": 0.831, "6": 0.764}, "thermal_diffusivity_at_300_k_mm2_per_s": 0.294, "by_temperature_w_per_m_k": {"100 K": 0.466, "150 K": 0.596, "200 K": 0.682, "250 K": 0.74, "300 K": 0.779, "400 K": 0.826, "500 K": 0.851, "600 K": 0.866}, "notes_on_the_results": {"cautions": ["In cell 3, the Bragg reflections are near or over our limit for a glass, so there may be some crystalline order.", "In cell 2, some interpolated modes away from Γ are imaginary, and are left out."]}}, "minimum_thermal_conductivity": {"method": "Cahill and Pohl's formula, for comparison, with the speeds of sound from Voigt's averages of VASP's r²SCAN+rVV10 elastic constants. For those a learned potential proposed how the ions follow a strain.", "known_error": "For about 75 oxides and nitrides, the value at 300 K was a median 1.0 times the measured one, and 0.7 to 1.6 for eight in ten. Such cells' Young's moduli average about a fifth under the measured ones, so the speeds are probably a tenth low.", "longitudinal_and_transverse_speeds_km_per_s": [5.0, 2.45], "at_300_k_w_per_m_k": 0.92, "at_high_temperature_w_per_m_k": 1.0}, "thermodynamics": {"method": "Our harmonic sums over the same r²SCAN+rVV10 modes of our DFT code, at constant volume.", "known_error": "They weren't checked against measurements. They leave out anharmonicity, expansion, the glass transition and the configurational entropy.", "heat_capacity_j_per_g_k": {"100 K": 0.205, "150 K": 0.293, "200 K": 0.359, "250 K": 0.406, "300 K": 0.44, "400 K": 0.482, "500 K": 0.505, "600 K": 0.519}, "vibrational_entropy_at_300_k_j_per_k_and_mole_of_atoms": 22.7, "zero_point_energy_mev_per_atom": 59.9}, "vibrations": {"method": "Our sums over the same harmonic r²SCAN+rVV10 modes and Allen–Feldman diffusivities of our DFT code, with the cells pooled. A participation ratio is 1 where all atoms share a mode's energy equally.", "known_error": "They weren't checked against measurements. In four cells of various glasses, VASP's wavenumbers agreed within about 5 cm⁻¹ (root mean square). So small a cell describes the lowest band poorly, and overstates a localised mode's participation ratio.", "columns": ["per cent of the modes", "their mean diffusivity in mm²/s", "per cent of the conductivity at 300 K", "their mean participation ratio at Γ", "per cent of the infrared intensity at Γ, by the Born charges of every cell"], "by_wavenumber_per_cm": {"0 to 50": [1.9, 0.822, 6.8, 0.19, 0.3], "50 to 100": [10.5, 0.433, 19.1, 0.3, 1.5], "100 to 150": [13.5, 0.39, 21.9, 0.34, 2.1], "150 to 200": [10.0, 0.365, 14.7, 0.38, 3.7], "200 to 250": [8.2, 0.275, 8.8, 0.38, 3.7], "250 to 300": [7.0, 0.167, 4.3, 0.31, 8.0], "300 to 350": [6.1, 0.169, 3.6, 0.25, 13.3], "350 to 400": [6.2, 0.202, 4.1, 0.24, 14.4], "400 to 450": [6.5, 0.211, 4.2, 0.23, 18.3], "450 to 500": [6.9, 0.223, 4.3, 0.25, 14.1], "500 to 550": [6.6, 0.208, 3.6, 0.24, 7.2], "550 to 600": [6.2, 0.179, 2.6, 0.2, 5.6], "600 to 650": [5.2, 0.129, 1.4, 0.14, 3.6], "650 to 700": [3.5, 0.069, 0.5, 0.08, 2.4], "700 to 750": [1.3, 0.03, 0.1, 0.04, 1.3], "750 to 800": [0.4, 0.007, 0.0, 0.02, 0.4]}}, "dielectric_response": {"method": "Perturbation theory in r²SCAN+rVV10 by our DFT code, on a shifted 2×2×2 mesh, with the ions' part from the harmonic modes at Γ. One soft mode can dominate that part in a cell, so these are medians over every cell.", "known_error": "These weren't themselves checked against measurements. In 356 oxide cells both constants were a median 2% above those of a method in VASP, whose static constant erred by about 25% against measured oxides. That one was 1.6 to 1.8 times too high for five of nine films with much La or Zr, and only 0.4 to 0.6 of the four highest measured constants, those of Nb₂O₅, SrTa₂O₆, LaLuO₃ and a bismuth borate.", "electronic_dielectric_constant": 4.31, "static_dielectric_constant": 15.4, "mean_born_charges_e": {"Ga": 2.89, "In": 3.2, "O": -2.08, "Zn": 2.1}}, "run_times": ["r²SCAN+rVV10 relaxation, perturbation theory with a field and Allen–Feldman sums in our DFT code, 6 runs (95 to 104 atoms): 589 to 758 s each on 16 vCPUs (AMD EPYC)."]}